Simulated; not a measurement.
{"what": "The least recoil energy that knocks Ni off a surface, as in sputtering and in the ion step of plasma atomic layer etching", "surface": "bare NiAl(110), then modified (added Cl: 4 in the cell, or 4.3 per nm²)", "kick": "It's given to the Ni atom, along the outward normal.", "series": "Other records change the material, its ending, the modifier, its coverage, the kicked atoms or the angle.", "method": "Born–Oppenheimer molecular dynamics in plane-wave PAW DFT, with r²SCAN in VASP, a cutoff of 400 eV and no dipole correction. It has a shifted 2×2 mesh, Gaussian smearing of 0.2 eV, whose free energy it follows, and the PAW files Al, Cl and Ni.", "search": "The kicked atoms are given one common velocity, and the rest start still, at 0 K. Velocity Verlet moves them on VASP's forces, with no thermostat and a time step that keeps each move under about 0.1 Å. As bonds stretch, the electrons are solved again from spin-polarised starts, and a lower state is taken. A trial near the threshold then goes back to about where that state became the lower. The energy that it still gains is added to the outward motion of the kicked atoms and their ligands. A trial ends once the leading atom has turned back, or has come clear, with whatever it carries, by 2.5 Å more than the covalent radii's sum and at least 4 Å, or by 0.8 Å less once it's over the whole slab and pulled by under 0.2 eV/Å. One that does neither in 1.6 ps or 700 steps, or that nears the slab's next image, counts as not leaving. One that is clear counts as leaving if it has energy to spare. That is its kinetic energy along the normal, less the binding that remains and the numerical drift of the total energy, of which a hot molecule, or one with atoms that weren't kicked, is charged only its rise's share. The binding comes from the slab and the fragment calculated apart, each neutral and as it stands. Kicks are tried until one that takes it off and one that doesn't lie within 6%. That assumes that a stronger kick never does less, which can fail where the atom runs into others or can take them with it. Where that seemed likely, a weaker kick was tried too.", "limits": "This is one site and one direction, and counts only the first flight. What leaves is taken to be neutral, and the electrons stay in their lowest state that was found. Their total spin is free to change, which a real flight may be too quick for, and would then cost more. There are no vibrations, which would spread the threshold, and no spin–orbit coupling, which would lower it for a heavy open-shell atom. It isn't the ion energy at which sputtering begins, since an ion passes on only part of its energy, and that has to be turned outwards.", "check_against_measurements": "Three thresholds in r²SCAN were checked against electron-beam damage. A threshold's largest part is the energy to free an atom, which was checked by 24 elements' cohesive energies, without zero-point or spin–orbit terms. In r²SCAN those are a mean of 0.36 eV (6%) off, and the differences between elements 0.51 eV (25%), of which 94% have the right sign. The three thresholds meet the marks that were set beforehand, and those differences miss theirs, of 20%. Neither check has a surface of this sort, so it's unchecked.", "slab": "Al₃₂Ni₃₂Cl₄, over 92 Å². The slab was cut from the bulk crystal, with 4 atomic layers. The lowest 2 are held at the bulk's places. The modified layer is the lowest, in r²SCAN+rVV10 in our DFT code, of those that learned potentials proposed after 7,593 trial structures. A plasma leaves a layer that is less ordered, and often thicker. Its lattice is r²SCAN+rVV10's, from our DFT code. Its free atoms were relaxed in r²SCAN in VASP, to a largest force of 0.04 eV/Å.", "threshold_in_r²SCAN": {"eV": 7.04, "between_eV": [6.854, 7.231], "found": "as the middle of those two kicks, to within 2.7%", "the_Ni_leaves_just_above_it_as": "Ni", "ratio_to_the_frozen_removal_energy": 1.26}, "the_kicked_atoms": {"about": "In r²SCAN, before the kick. Bonds are judged by distance, up to 1.25 times the covalent radii's sum, but none is counted between a compound's cations, and only one for an H on a non-metal. Bader's charges scatter by about 0.1 e between like atoms.", "kicked_mass_Da": 58.7, "depth_of_the_Ni_under_the_highest_atom_Å": 2.13, "bonds_to_the_rest_Å": {"Ni–Ni": [2.72, 2.78, 2.8, 2.81], "Ni–Al": [2.36, 2.42, 2.43, 2.48, 2.56, 2.56], "Ni–Cl": [2.58]}, "in_the_way": "Going straight, a kicked Ni would pass 1.69 Å from Cl 66. They're 2.58 Å apart at rest, and their covalent radii sum to 2.26. So it probably has to squeeze past, and the threshold may not be a measure of its bonds alone.", "Bader_charges_e": {"the_kicked_Ni": -1.44, "mean_of_the_atoms_that_hold_it": {"Al": 1.8, "Cl": -0.7, "Ni": -1.62}}}, "frozen_removal_energy": {"about": "The energy to take the kicked atoms far away with every atom frozen, theirs and the slab's, as single points on the r²SCAN structure. The slab and the free atoms are each neutral, and each the lowest that a few starting spins led to. The other methods start from r²SCAN's electronic states, and only rVV10 has long-range dispersion. Nothing relaxes, so it's more than a desorption energy.", "eV": {"r²SCAN": 5.61, "r²SCAN+rVV10": 5.84, "PBEsol": 6.47, "RPBE": 4.97}, "the_methods": "agree that it costs energy", "spread_eV": 1.5, "spread_%_of_r²SCAN's": 26.8, "moments_in_r²SCAN_μB": {"free Ni": 2, "the slab that is left": 0.0}}, "trials_in_r²SCAN": [{"kick_eV": 6.854, "outcome": "the Ni turned back", "after_fs": 661, "steps_calculated": 204, "highest_rise_Å": 4.89, "drift_of_the_total_energy_%_of_the_kick": -3.5}, {"kick_eV": 7.231, "outcome": "Ni leaves", "after_fs": 228, "steps_calculated": 77, "highest_rise_Å": 4.79, "kinetic_energy_along_the_normal_eV": 0.19, "binding_that_remains_eV": 0.2, "spare_eV": 0.06, "gained_by_changes_of_spin_state_eV": 0.02, "drift_of_the_total_energy_%_of_the_kick": -0.9}, {"kick_eV": 7.629, "outcome": "Ni leaves", "after_fs": 184, "steps_calculated": 71, "highest_rise_Å": 4.78, "kinetic_energy_along_the_normal_eV": 0.57, "binding_that_remains_eV": 0.18, "spare_eV": 0.48, "gained_by_changes_of_spin_state_eV": 0.04, "drift_of_the_total_energy_%_of_the_kick": -1.2}, {"kick_eV": 8.148, "outcome": "Ni leaves", "after_fs": 164, "steps_calculated": 67, "highest_rise_Å": 4.91, "kinetic_energy_along_the_normal_eV": 1.07, "binding_that_remains_eV": 0.16, "spare_eV": 0.96, "gained_by_changes_of_spin_state_eV": 0.05, "drift_of_the_total_energy_%_of_the_kick": -0.7}], "the_slowest_flight_that_left": {"about": "In r²SCAN, after the kick of 7.231 eV. The rise, the kinetic energy and the pull are along the normal, for the centre of mass of the kicked atoms with any ligands that hung on them, less any that have broken away. Their moment is that within the PAW spheres, which hold only part of it.", "columns": ["fs", "rise_Å", "kinetic_energy_eV", "the_cell's_potential_energy_eV", "pull_back_eV_per_Å", "moment_μB"], "rows": [[10.5, 0.5, 6.64, 0.57, 1.78, 0.0], [22.48, 1.04, 5.45, 1.61, 2.7, 0.0], [35.87, 1.57, 4.07, 2.2, 2.33, 0.0], [50.76, 2.08, 3.12, 2.88, 1.68, 0.96], [67.52, 2.57, 2.24, 4.08, 1.9, 1.09], [87.62, 3.06, 1.37, 5.14, 1.66, 1.15], [114.82, 3.55, 0.74, 5.52, 0.8, 1.57], [149.88, 4.03, 0.44, 5.56, 0.52, 1.61], [196.63, 4.52, 0.26, 5.64, 0.31, 1.59]], "hardest_pull_eV_per_Å": 2.75, "at_a_rise_of_Å": 1.22, "as_Ni_comes_clear": {"angle_from_the_normal_deg": 50, "kinetic_energy_of_its_sideways_motion_eV": 0.27, "kinetic_energy_of_the_slab_eV": 0.93, "largest_move_of_an_atom_of_the_slab_Å": 1.26}}, "least_energy_of_a_particle_that_could_give_the_kick": {"about": "By the kinematics of one elastic head-on collision, from the r²SCAN threshold. They hold only for one direct hit from behind the atom, as by an electron that has crossed a thin foil, and aren't thresholds for a plasma's ions.", "an_ion_eV": {"He": 29.5, "Ne": 9.25, "Ar": 7.31, "Kr": 7.27, "Xe": 8.25}, "an_electron_keV": 163.0}, "tests_of_the_method": {"The frozen removal energy in r²SCAN on a Γ-centred 3×3 mesh": {"eV": 5.62, "difference_eV": 0.01, "difference_%": 0.2}}, "structure": {"about": "In Å, with atoms counted from 0.", "cell": [[11.43, 0.0, 0.0], [-5.715, 8.082, 0.0], [0.0, 0.0, 22.0]], "symbols": ["Ni", "Ni", "Ni", "Ni", "Ni", "Ni", "Ni", "Ni", "Al", "Al", "Al", "Al", "Al", "Al", "Al", "Al", "Ni", "Ni", "Ni", "Ni", "Ni", "Ni", "Ni", "Ni", "Al", "Al", "Al", "Al", "Al", "Al", "Al", "Al", "Ni", "Ni", "Ni", "Ni", "Ni", "Ni", "Ni", "Ni", "Al", "Al", "Al", "Al", "Al", "Al", "Al", "Al", "Ni", "Ni", "Ni", "Ni", "Ni", "Ni", "Ni", "Ni", "Al", "Al", "Al", "Al", "Al", "Al", "Al", "Al", "Cl", "Cl", "Cl", "Cl"], "positions": [[-2.858, 6.062, 2.0], [0.0, 2.021, 2.0], [0.0, 6.062, 2.0], [2.858, 2.021, 2.0], [2.858, 6.062, 2.0], [5.715, 2.021, 2.0], [5.715, 6.062, 2.0], [8.572, 2.021, 2.0], [4.286, 0.0, 2.0], [1.429, 4.041, 2.0], [7.144, 0.0, 2.0], [4.286, 4.041, 2.0], [10.001, 0.0, 2.0], [7.144, 4.041, 2.0], [1.429, 0.0, 2.0], [-1.429, 4.041, 2.0], [2.858, 0.0, 4.021], [0.0, 4.041, 4.021], [5.715, 0.0, 4.021], [2.858, 4.041, 4.021], [8.572, 0.0, 4.021], [5.715, 4.041, 4.021], [0.0, 0.0, 4.021], [-2.858, 4.041, 4.021], [4.286, 2.021, 4.021], [1.429, 6.062, 4.021], [7.144, 2.021, 4.021], [4.286, 6.062, 4.021], [-1.429, 2.021, 4.021], [-4.286, 6.062, 4.021], [1.429, 2.021, 4.021], [-1.429, 6.062, 4.021], [2.868, 2.065, 6.049], [0.001, 6.077, 6.035], [5.695, 2.059, 6.041], [2.837, 6.092, 6.124], [8.548, 2.04, 6.075], [5.703, 6.096, 6.099], [0.024, 2.041, 6.092], [-2.828, 6.089, 5.965], [4.287, 4.083, 6.077], [7.136, 0.039, 6.032], [7.123, 4.07, 6.04], [10.0, 0.035, 6.046], [-1.425, 4.053, 6.011], [1.438, 0.018, 6.01], [1.426, 4.074, 6.005], [4.299, 0.027, 5.976], [2.773, 3.989, 7.951], [5.655, 0.025, 7.914], [5.749, 4.058, 8.04], [8.544, -0.003, 7.974], [-2.836, 4.083, 7.895], [0.044, -0.009, 7.939], [-0.04, 4.045, 7.927], [-2.769, 8.084, 7.869], [4.293, 6.117, 8.144], [7.107, 2.065, 8.137], [-4.195, 6.081, 8.036], [-1.454, 2.081, 8.11], [-1.452, 6.078, 8.126], [1.46, 1.98, 8.125], [1.372, 6.165, 8.131], [4.293, 2.023, 8.123], [-5.117, 9.102, 10.016], [-2.859, 1.264, 9.96], [1.536, 4.665, 9.867], [5.114, 5.186, 10.058]], "held_atoms": [0, 1, 2, 3, 4, 5, 6, 7, 8, 9, 10, 11, 12, 13, 14, 15, 16, 17, 18, 19, 20, 21, 22, 23, 24, 25, 26, 27, 28, 29, 30, 31], "kicked_atoms": [54], "direction_of_the_kick": [0, 0, 1], "moves_of_over_0.2_Å_by_the_end_of_the_trial_at_7.231_eV": {"Ni 48": [0.3, -0.01, 0.03], "Ni 54": [-2.0, -0.1, 4.79], "Al 62": [0.03, -0.13, -0.16], "Cl 64": [-0.32, 1.03, 0.04], "Cl 65": [-0.46, -0.2, 0.2], "Cl 67": [1.19, 0.42, 0.08]}}, "run_times": ["r²SCAN relaxation in VASP (68 atoms): 1,164 s on 32 vCPUs (AMD EPYC).", "single point in VASP (r²SCAN), 7 runs (67 to 68 atoms): 185 to 760 s each on 32 vCPUs (AMD EPYC, Intel Xeon).", "single points of a free atom or molecule in VASP, in several spin states (r²SCAN) (1 atoms): 456 s on 16 vCPUs (AMD EPYC).", "a leg of a r²SCAN trajectory in VASP, 19 runs (68 atoms): 2,726 to 18,218 s each on 32 vCPUs (AMD EPYC, Intel Xeon).", "single points in VASP (r²SCAN, r²SCAN+rVV10, PBEsol, RPBE), 2 runs (67 to 68 atoms): 326 to 357 s each on 32 vCPUs (AMD EPYC, Intel Xeon).", "single points of a free atom or molecule in VASP, in several spin states (r²SCAN, r²SCAN+rVV10, PBEsol, RPBE) (1 atoms): 834 s on 16 vCPUs (AMD EPYC).", "r²SCAN single point in VASP, with Bader's charges by critic2 (68 atoms): 350 s on 32 vCPUs (AMD EPYC)."]}